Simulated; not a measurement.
{"formula": "S8O", "space_group": "Pca2_1", "property": "electric field gradients and quadrupole couplings", "method": {"name": "r²SCAN+rVV10", "program": "dft", "known_error": "In our tests on 74 crystals, 83 quadrupole couplings of various elements lay typically 10% from the measured ones, and within 25% four times in five, though small ones can be far off."}, "notes": ["The gradients are for atoms at rest. Vzz is the tensor's principal value of largest size. A coupling is the size of eQVzz/h, for the isotope's tabulated quadrupole moment Q (Stone, IAEA, INDC(NDS)-0833, 2021). A site's number counts its element's sites in the structure's order.", "The remaining notes are on the crystal's structure and ground state.", "In a crystal of molecules, the gap in r²SCAN+rVV10 was typically 35 to 45% narrower than by G₀W₀ in our tests."], "structure": {"cell": {"a": 13.177, "b": 8.01, "c": 7.91}, "sites": [["S", "4a", 0.0214, 0.0275, 0], ["S", "4a", 0.0311, 0.5342, 0.4914], ["S", "4a", 0.0915, 0.1406, 0.5696], ["S", "4a", 0.093, 0.3235, 0.3882], ["S", "4a", 0.121, 0.4524, 0.9201], ["S", "4a", 0.1457, 0.986, 0.1382], ["S", "4a", 0.2043, 0.5668, 0.0969], ["S", "4a", 0.2353, 0.8135, 0.9755], ["O", "4a", 0.1809, 0.8092, 0.8117]], "relaxed_in": "r²SCAN+rVV10", "starting_structure": "a measured one from the Crystallography Open Database"}, "values": {"sites": {"S1": {"Vzz_1e21_V_per_m2": -25.0, "asymmetry": 0.62, "isotope": "33S", "quadrupole_coupling_size_MHz": 41.9, "highest_NQR_line_MHz": 22.3}, "S2": {"Vzz_1e21_V_per_m2": -26.7, "asymmetry": 0.53, "isotope": "33S", "quadrupole_coupling_size_MHz": 44.8, "highest_NQR_line_MHz": 23.4}, "S3": {"Vzz_1e21_V_per_m2": -26.1, "asymmetry": 0.54, "isotope": "33S", "quadrupole_coupling_size_MHz": 43.9, "highest_NQR_line_MHz": 23.0}, "S4": {"Vzz_1e21_V_per_m2": -26.0, "asymmetry": 0.54, "isotope": "33S", "quadrupole_coupling_size_MHz": 43.7, "highest_NQR_line_MHz": 22.9}, "S5": {"Vzz_1e21_V_per_m2": -24.5, "asymmetry": 0.62, "isotope": "33S", "quadrupole_coupling_size_MHz": 41.1, "highest_NQR_line_MHz": 21.8}, "S6": {"Vzz_1e21_V_per_m2": -23.9, "asymmetry": 0.58, "isotope": "33S", "quadrupole_coupling_size_MHz": 40.2, "highest_NQR_line_MHz": 21.2}, "S7": {"Vzz_1e21_V_per_m2": -24.1, "asymmetry": 0.57, "isotope": "33S", "quadrupole_coupling_size_MHz": 40.4, "highest_NQR_line_MHz": 21.3}, "S8": {"Vzz_1e21_V_per_m2": -13.3, "asymmetry": 0.14, "isotope": "33S", "quadrupole_coupling_size_MHz": 22.4, "highest_NQR_line_MHz": 11.2}, "O": {"Vzz_1e21_V_per_m2": 12.3, "asymmetry": 0.17, "Vzz_axis": "towards a neighbouring S", "isotope": "17O", "quadrupole_coupling_size_MHz": 7.59, "highest_NQR_line_MHz": 2.27}}}, "ground_state": {"method": "r²SCAN+rVV10", "program": "dft", "energy_above_hull_meV_per_atom": 48, "magnetic_order": "none"}, "notes_on_the_results": {"notes": ["By Löwdin's projections, O's p orbital along the axis of Vzz holds 1.41 electrons, and the two across it 1.72 each on average. These counts move charge from anions to cations, so they compare only between sites with like neighbours, and to about 0.03 electron. In our tests such counts followed large changes of a gradient, but not always those of about 10%."]}, "run_times": {"this_property": ["r²SCAN+rVV10 single point with electric field gradients (36 atoms, 75 k-points): 29 s on 16 vCPUs (Intel Xeon).", "r²SCAN+rVV10 single point (36 atoms, 75 k-points): 46 s on 16 vCPUs (Intel Xeon).", "Together these used 20 vCPU-minutes."]}}